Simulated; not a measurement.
{"formula": "LaPdPtAl", "space_group": "P-6m2", "property": "Bader charges", "method": {"name": "r²SCAN, with Bader's analysis of the density", "program": "our DFT code", "known_error": "In our tests on over 100 crystals, our DFT code's and VASP's mean charges of an element differed by 0.01 e in the median, and by about 0.3 e at most, in perchlorates, where our DFT code's match a calculation with all the electrons."}, "notes": ["Sites are numbered by element in the order of the structure's list, and are given only where an element's atoms differ by 0.05 e or more.", "A Bader charge is not an oxidation state: in a salt it's usually smaller, and in an alloy it also counts how the atoms share the space.", "Our own script averages the atoms' charges, and gives any maximum of the density on a bond between two like atoms of a non-metal or metalloid to those atoms.", "Electrons between the atoms, as in an electride, count as an atom's unless the density has a maximum there.", "The values leave out spin–orbit coupling."], "structure": {"cell": {"a": 4.379, "c": 10.003}, "sites": [["La", "1a", 0, 0, 0], ["La", "1d", "1/3", "2/3", 0.5], ["Pd", "2g", 0, 0, 0.3222], ["Pt", "2h", "1/3", "2/3", 0.1915], ["Al", "2i", "2/3", "1/3", 0.2443]], "relaxed_in": "r²SCAN", "starting_structure": "a calculated one from the Open Quantum Materials Database"}, "values": {"mean_charges_e": {"La": 1.59, "Pd": -1.2, "Pt": -2.05, "Al": 1.65}, "charges_of_unlike_sites_e": {"La1": 1.63, "La2": 1.55}, "mean_basin_volumes_Å3": {"La": 21.8, "Pd": 23.4, "Pt": 28.4, "Al": 9.4}}, "ground_state": {"method": "r²SCAN", "program": "our DFT code", "energy_above_hull_meV_per_atom": 30, "magnetic_order": "none"}, "run_times": {"this_property": ["Our DFT code, r²SCAN single point with Bader charges (8 atoms, 605 k-points): 28 s on 4 vCPUs (AMD EPYC)."]}}